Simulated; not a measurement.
{"case": "Sb in place of Si at the interface of NiSi(010) on Si(001)", "method": "The results below are calculated by density functional theory, and not measured. Each follows the name of its functional. The learned potential PET-MAD relaxed 207 starting structures. From its lowest and displacements of the best, r²SCAN in our DFT code (PAW, 500 eV, Gaussian smearing of 0.1 eV) relaxed 20 to 0.02 eV/Å on a shifted 3×3 k-mesh, and gave the listed sites' values on 6×6. The slab has a dipole correction. Its two ends are held, at the distance that PET-MAD's relaxation or else the clean cell gave, unless r²SCAN's stress across it was over 0.3 GPa and so reset that. HSE06, also in our DFT code, ran on the whole cell at r²SCAN's structures. Its value is its difference from r²SCAN on 4×4, added to r²SCAN's. Taking that on 3×3 instead moves the energies and shifts that are given by up to 0.02 eV. For 4 of HSE06's sites our DFT code warned that a state with a gap or unpaired electrons might lie lower, which wasn't pursued. Band edges are the bulk crystal's in the same functional, placed in the cell by the potential at its atoms. For the lower density, only each region's lowest site, and any undistorted rival of a distorted one, were relaxed again by r²SCAN in a wider cell, with spin where they had it and values on 3×3. The meshes leave a change of under about 0.03 eV between the densities unresolved. A site has spin only where a moment is given. Nothing has spin–orbit coupling.", "check_against_measurements": "This method failed its check against measurements: r²SCAN missed 14 segregation and partition energies at silicides and germanides by 0.46 eV (root mean square), against 0.28 eV for guessing zero, though nearly all of those rest on one study each and about half weren't at equilibrium. Its shifts at the lowest site missed 22 measured changes in the effective barrier, mostly at unknown densities of dopant, by 0.26 eV, against 0.29 eV for guessing no change, and had the right sign for only 11 of the 15 that were 0.1 eV or more. No measurement tested the segregation energy from the semiconductor's interior, which site is lowest, the barriers themselves, or any value in HSE06 or at the lower density.", "numerical_checks": "In 24 cases at contacts, r²SCAN single points in VASP came within 0.08 eV of our DFT code's for one segregation energy each and any shift, and a finer k-mesh moved those by up to 0.04 eV. A longer search found no lower site for that energy but for a form of Se in Si that only a dense sheet can take. A slab thinner by a fifth moved four dopants' energies at one contact by up to 0.07 eV from the semiconductor's interior and 0.13 eV from the metal's.", "limits": "This is one ordered interface at 0 K, with one dopant atom in each cell. It has no steps, dislocations, vacancies, clusters or second phases, which can dominate a real sample, and nothing tests whether so much of the dopant would dissolve.", "interface": "Calculated figures here are r²SCAN's, unless another method is named. NiSi (MnP type, space group Pnma, with a = 5.11, b = 3.35 and c = 5.57 Å before straining) is laid with its (010) face on Si(001), and its [0 0 1] direction along the semiconductor's [1 0 0]. The semiconductor has r²SCAN's own lattice, and the contact is strained to fit it, by −2.2% along that direction and +6.6% across it. This orientation was picked because it fits a small cell, and needn't be the one in which a real film grows. The Si ends in a plane of 4 Si. The next plane has 2 Si, and the one over it 4 Ni and 4 Si. At the interface, 2 Si lie off the contact's own sites, and are counted with it. The bonds from the semiconductor to the contact, up to 1.2 times the sum of the covalent radii, are 6 Si–Ni of 2.38 to 2.42 Å and 4 Si–Si of 2.37 to 2.39 Å. The slab has 29 Å of the semiconductor under 16 Å of the contact. The contact's far face is held on the strained crystal's sites, and is bare. Hydrogen closes every bond of the semiconductor's far face. The learned potential PET-MAD searched over where each crystal ends and how the two lie, with single atoms of Ni and Si added or removed, and r²SCAN relaxed 10 of its lowest structures. The lowest of those was taken. Short anneals with that potential then found no lower arrangement of the same atoms. The search may have missed a lower structure, and kept only abrupt ones, so any mixing or further reaction of the two crystals is left out. The structure wasn't compared with a measured one.", "definitions": "The segregation energy is that of the cell with Sb on the lowest site found at the interface, less that with it on the lowest found in one side's interior, both in place of Si. It is negative where the dopant prefers the interface, which reaches from about 3.8 Å under the boundary to 4.1 Å over it. The boundary is the height at which Si, below, meets NiSi. The energies in sites count from that lowest site at the interface. Every cell is neutral and has one dopant, so in an interior too the dopants form a sheet. Its carriers can pass to the other side, 1 to 2 nm away, so that reference isn't a bulk crystal's at a set Fermi level. The shift is the doped cell's barrier for electrons less the clean cell's, from the electrostatic potential at the deep atoms of each side, so that it includes any band bending in the first 1 to 2 nm. The barrier for holes changes by as much the other way. A barrier lies between the Fermi level and a band edge of bulk Si, and is negative where the Fermi level is in that band. Sb was also tried in place of Ni or as an interstitial, with DFT only where the potential put that near the lowest. Sites that replace different atoms are compared at the chemical potentials that the crystals Si and NiSi set.", "warnings": ["Some of these results are doubtful; see the notes after them."], "dopant_density_in_1e14_per_cm2": 1.69, "segregation_energy_eV": {"from the interior of Si": {"r2SCAN": -0.78, "HSE06": -0.86}, "from the interior of NiSi": {"r2SCAN": -1.12, "HSE06": -1.04}}, "electron_barrier_shift_eV": {"r2SCAN": -0.22, "HSE06": -0.26}, "lowest_site_at_the_interface": {"relaxed_in": "r2SCAN", "place": "the first atomic layer of Si", "sort": "in place of Si", "height_over_the_boundary_A": -0.5, "neighbours": "3 Si at 2.55 to 2.58 Å and 1 Ni at 2.58 Å", "replaces_atom": 81}, "partition_energy_eV": {"inside NiSi less inside Si": {"r2SCAN": 0.34, "HSE06": 0.18}}, "barriers_eV": {"r2SCAN": {"clean": {"for electrons": 0.51, "for holes": 0.27}, "doped": {"for electrons": 0.29, "for holes": 0.49}}, "HSE06": {"clean": {"for electrons": 0.69, "for holes": 0.46}, "doped": {"for electrons": 0.43, "for holes": 0.72}}}, "at_a_lower_density_in_r2SCAN": {"dopant_density_in_1e14_per_cm2": 0.84, "segregation_energy_eV": {"from the interior of Si": -0.75, "from the interior of NiSi": -1.19}, "electron_barrier_shift_eV": -0.11, "neighbours_at_the_interface": "3 Si at 2.57 to 2.59 Å and 1 Ni at 2.59 Å"}, "sites": [{"relaxed_in": "r2SCAN", "place": "the interior of Si", "sort": "in place of Si", "height_over_the_boundary_A": -15.3, "neighbours": "4 Si at 2.56 to 2.57 Å", "replaces_atom": 43, "counts_as_the_interface": false, "energy_eV": {"r2SCAN": 0.78, "HSE06": 0.86}, "raises_the_upper_ends_levels_against_the_lowers_by_eV": {"r2SCAN": 0.59}}, {"relaxed_in": "r2SCAN", "place": "the seventh atomic layer of Si", "sort": "in place of Si", "height_over_the_boundary_A": -8.5, "neighbours": "4 Si at 2.56 Å", "replaces_atom": 57, "counts_as_the_interface": false, "energy_eV": {"r2SCAN": 0.67}, "raises_the_upper_ends_levels_against_the_lowers_by_eV": {"r2SCAN": 0.53}}, {"relaxed_in": "r2SCAN", "place": "the third atomic layer of Si", "sort": "in place of Si", "height_over_the_boundary_A": -3.1, "neighbours": "4 Si at 2.55 to 2.59 Å", "replaces_atom": 84, "counts_as_the_interface": true, "energy_eV": {"r2SCAN": 0.27, "HSE06": 0.26}, "electron_barrier_shift_eV": {"r2SCAN": -0.52, "HSE06": -0.65}}, {"relaxed_in": "r2SCAN", "place": "the second atomic layer of Si", "sort": "in place of Si", "height_over_the_boundary_A": -1.8, "neighbours": "4 Si at 2.55 to 2.63 Å", "replaces_atom": 80, "counts_as_the_interface": true, "energy_eV": {"r2SCAN": 0.16}, "electron_barrier_shift_eV": {"r2SCAN": -0.35}}, {"relaxed_in": "r2SCAN", "place": "the second atomic layer of Si", "sort": "in place of Si", "height_over_the_boundary_A": -1.7, "neighbours": "4 Si at 2.56 to 2.61 Å", "replaces_atom": 85, "counts_as_the_interface": true, "energy_eV": {"r2SCAN": 0.15, "HSE06": 0.16}, "electron_barrier_shift_eV": {"r2SCAN": -0.38, "HSE06": -0.46}}, {"relaxed_in": "r2SCAN", "place": "the first atomic layer of Si", "sort": "in place of Si", "height_over_the_boundary_A": -0.5, "neighbours": "3 Si at 2.55 to 2.60 Å and 2 Ni at 2.58 to 2.67 Å", "replaces_atom": 86, "counts_as_the_interface": true, "energy_eV": {"r2SCAN": 0.29}, "electron_barrier_shift_eV": {"r2SCAN": -0.24}}, {"relaxed_in": "r2SCAN", "place": "the first atomic layer of Si", "sort": "in place of Si", "height_over_the_boundary_A": -0.5, "neighbours": "3 Si at 2.55 to 2.58 Å and 1 Ni at 2.58 Å", "replaces_atom": 81, "counts_as_the_interface": true, "energy_eV": {"r2SCAN": 0.0, "HSE06": 0.0}, "electron_barrier_shift_eV": {"r2SCAN": -0.22, "HSE06": -0.26}}, {"relaxed_in": "r2SCAN", "place": "the interior of NiSi", "sort": "in place of Si", "height_over_the_boundary_A": 8.1, "neighbours": "6 Ni at 2.45 to 2.54 Å and 2 Si at 2.85 Å", "replaces_atom": 138, "counts_as_the_interface": false, "energy_eV": {"r2SCAN": 1.12, "HSE06": 1.04}}], "change_in_an_electrons_potential_energy": {"about": "In r²SCAN, with the dopant on that lowest site: the median over the other atoms in slices of 4 Å, against the deep atoms of Si.", "height_over_the_boundary_A": [-29, -26, -22, -18, -14, -10, -6, -2, 2, 6, 10, 14, 16], "eV": [0.0, 0.0, 0.0, 0.0, 0.0, 0.0, -0.02, 0.0, 0.19, 0.2, 0.21, 0.21, 0.22]}, "structures": {"about": "Cartesian positions in Å, both relaxed in r²SCAN. The doped one has the lowest site at the interface, and began from PET-MAD's relaxed structure. Atoms count from 1.", "cell": [[7.6993, 0.0, 0.0], [0.0, 7.6993, 0.0], [0.0, 0.0, 59.3897]], "boundary_z": 36.74, "held_atoms": [1, 2, 9, 10, 17, 18, 25, 26, 33, 34, 35, 36, 37, 38, 39, 40, 147, 148, 149, 150, 151, 152, 153, 154, 171, 172, 173, 174, 175, 176, 177, 178], "clean": ["Si 3.556 3.858 7.799", "Si 3.904 5.784 9.083", "Si 5.825 1.932 10.444", "Si 5.786 3.856 11.804", "Si 0.011 0.006 13.166", "Si 0.012 1.930 14.528", "Si 1.937 5.778 15.891", "Si 1.935 0.003 17.253", "Si 3.557 0.009 7.796", "Si 3.905 1.933 9.083", "Si 5.825 5.782 10.444", "Si 5.786 0.007 11.805", "Si 0.011 3.855 13.166", "Si 0.012 5.779 14.528", "Si 1.937 1.929 15.890", "Si 1.935 3.853 17.253", "Si 7.407 3.858 7.796", "Si 0.055 5.782 9.083", "Si 1.975 1.932 10.444", "Si 1.937 3.856 11.805", "Si 3.861 0.006 13.166", "Si 3.862 1.930 14.528", "Si 5.786 5.778 15.890", "Si 5.784 0.003 17.253", "Si 7.406 0.008 7.799", "Si 0.055 1.934 9.083", "Si 1.975 5.782 10.444", "Si 1.936 0.007 11.805", "Si 3.861 3.855 13.166", "Si 3.862 5.780 14.528", "Si 5.786 1.929 15.891", "Si 5.784 3.853 17.253", "H 2.082 3.857 7.602", "H 4.118 3.859 6.424", "H 2.084 0.009 7.591", "H 4.127 0.008 6.425", "H 0.279 3.859 6.425", "H 5.935 3.858 7.588", "H 5.932 0.008 7.600", "H 0.270 0.008 6.425", "Si 3.859 3.852 18.615", "Si 3.857 5.776 19.977", "Si 5.782 1.925 21.340", "Si 5.781 3.850 22.701", "Si 0.006 -0.002 24.063", "Si 0.001 1.922 25.426", "Si 1.928 5.769 26.794", "Si 1.928 0.003 28.147", "Si 3.855 3.844 29.509", "Si 3.859 0.002 18.615", "Si 3.858 1.926 19.977", "Si 5.782 5.775 21.338", "Si 5.780 -0.001 22.702", "Si 0.005 3.848 24.064", "Si 0.007 5.772 25.425", "Si 1.929 1.922 26.781", "Si 1.926 3.838 28.152", "Si 3.848 -0.007 29.513", "Si 0.009 3.852 18.615", "Si 0.008 5.776 19.977", "Si 1.932 1.925 21.338", "Si 1.931 3.848 22.702", "Si 3.855 -0.002 24.064", "Si 3.857 1.923 25.425", "Si 5.779 5.772 26.781", "Si 5.776 7.688 28.152", "Si -0.002 3.842 29.513", "Si 0.010 0.002 18.615", "Si 0.008 1.926 19.977", "Si 1.932 5.774 21.340", "Si 1.931 0.001 22.701", "Si 3.856 3.848 24.063", "Si 3.851 5.772 25.426", "Si 5.778 1.919 26.794", "Si 5.778 3.852 28.147", "Si 0.005 -0.005 29.509", "Si 3.829 5.765 30.875", "Si 5.771 1.904 32.279", "Si 5.777 3.892 33.576", "Si 0.016 0.007 34.948", "Si 7.343 1.905 36.366", "Si 3.870 1.921 30.871", "Si 5.776 5.771 32.189", "Si 5.762 7.633 33.616", "Si 7.671 3.826 34.983", "Si 0.278 5.784 36.328", "Ni 5.711 1.511 38.063", "Ni 5.641 5.404 40.013", "Ni 7.067 2.993 39.952", "Ni 7.149 6.713 38.418", "Si 4.907 7.123 38.496", "Si 7.265 0.743 39.878", "Si 0.269 5.192 39.936", "Si 5.413 3.681 38.493", "Ni 5.702 1.501 41.604", "Ni 5.645 5.414 43.167", "Ni 7.077 2.988 43.218", "Ni 7.123 6.811 41.546", "Si 4.842 7.041 41.595", "Si 7.313 0.703 43.198", "Si 0.212 5.178 43.202", "Si 5.453 3.766 41.587", "Si 5.757 5.413 37.058", "Si 7.679 1.916 30.875", "Si 1.922 5.754 32.279", "Si 1.927 0.042 33.577", "Si 3.866 3.857 34.947", "Si 3.494 5.755 36.365", "Si 0.021 5.770 30.871", "Si 1.927 1.921 32.189", "Si 1.912 3.784 33.616", "Si 3.821 7.676 34.983", "Si 4.127 1.934 36.328", "Ni 1.861 5.361 38.063", "Ni 1.791 1.555 40.013", "Ni 3.217 6.843 39.952", "Ni 3.299 2.863 38.418", "Si 1.058 3.274 38.496", "Si 3.416 4.592 39.878", "Si 4.119 1.342 39.936", "Si 1.563 7.531 38.493", "Ni 1.852 5.351 41.604", "Ni 1.795 1.564 43.167", "Ni 3.227 6.838 43.218", "Ni 3.274 2.961 41.546", "Si 0.992 3.191 41.595", "Si 3.464 4.552 43.198", "Si 4.061 1.329 43.202", "Si 1.604 7.615 41.587", "Si 1.907 1.563 37.058", "Ni 1.836 5.368 44.813", "Ni 1.794 1.559 46.457", "Ni 3.224 6.838 46.417", "Ni 3.272 2.939 44.824", "Si 1.011 3.174 44.820", "Si 3.465 4.565 46.432", "Si 4.068 1.321 46.430", "Si 1.603 7.654 44.816", "Ni 1.843 5.353 48.039", "Ni 1.795 1.554 49.633", "Ni 3.222 6.834 49.646", "Ni 3.274 2.944 48.051", "Si 0.991 3.185 48.040", "Si 3.461 4.565 49.681", "Si 4.069 1.315 49.676", "Si 1.602 7.620 48.042", "Ni 1.846 5.352 51.273", "Ni 1.801 1.547 52.890", "Ni 3.231 6.826 52.890", "Ni 3.276 2.932 51.273", "Si 1.002 3.167 51.273", "Si 3.466 4.553 52.890", "Si 4.075 1.312 52.890", "Si 1.611 7.626 51.273", "Ni 5.685 1.518 44.813", "Ni 5.644 5.409 46.457", "Ni 7.074 2.988 46.417", "Ni 7.122 6.789 44.824", "Si 4.860 7.024 44.820", "Si 7.315 0.715 46.432", "Si 0.219 5.170 46.430", "Si 5.453 3.804 44.816", "Ni 5.693 1.503 48.039", "Ni 5.645 5.404 49.633", "Ni 7.072 2.984 49.646", "Ni 7.124 6.794 48.051", "Si 4.840 7.035 48.040", "Si 7.311 0.716 49.681", "Si 0.220 5.164 49.676", "Si 5.452 3.770 48.042", "Ni 5.695 1.502 51.273", "Ni 5.651 5.397 52.890", "Ni 7.080 2.977 52.890", "Ni 7.125 6.782 51.273", "Si 4.851 7.017 51.273", "Si 7.315 0.703 52.890", "Si 0.225 5.162 52.890", "Si 5.460 3.776 51.273"], "doped": ["Si 3.556 3.858 7.638", "Si 3.904 5.784 8.921", "Si 5.825 1.929 10.282", "Si 5.787 3.853 11.642", "Si 0.013 -0.001 13.004", "Si 0.015 1.923 14.366", "Si 1.939 5.769 15.728", "Si 1.938 -0.006 17.090", "Si 3.557 0.009 7.635", "Si 3.905 1.933 8.921", "Si 5.824 5.779 10.282", "Si 5.788 0.003 11.642", "Si 0.013 3.849 13.004", "Si 0.015 5.773 14.366", "Si 1.939 1.919 15.728", "Si 1.938 3.843 17.090", "Si 7.407 3.858 7.635", "Si 0.055 5.782 8.922", "Si 1.975 1.929 10.281", "Si 1.938 3.852 11.643", "Si 3.862 -0.001 13.004", "Si 3.864 1.923 14.366", "Si 5.789 5.769 15.728", "Si 5.788 -0.007 17.090", "Si 7.406 0.008 7.637", "Si 0.055 1.934 8.921", "Si 1.975 5.779 10.282", "Si 1.938 0.003 11.642", "Si 3.863 3.849 13.004", "Si 3.864 5.773 14.366", "Si 5.789 1.919 15.728", "Si 5.788 3.843 17.090", "H 2.082 3.857 7.440", "H 4.118 3.859 6.263", "H 2.084 0.009 7.429", "H 4.127 0.008 6.263", "H 0.279 3.859 6.264", "H 5.935 3.858 7.427", "H 5.932 0.008 7.438", "H 0.270 0.008 6.263", "Si 3.863 3.839 18.452", "Si 3.862 5.763 19.813", "Si 5.787 1.910 21.179", "Si 5.785 3.836 22.539", "Si 0.012 -0.022 23.899", "Si 0.009 1.903 25.256", "Si 1.935 5.749 26.637", "Si 1.931 -0.014 27.988", "Si 3.863 3.808 29.338", "Si 3.863 -0.010 18.452", "Si 3.863 1.913 19.815", "Si 5.786 5.759 21.175", "Si 5.785 -0.019 22.540", "Si 0.012 3.832 23.900", "Si 0.014 5.754 25.266", "Si 1.931 1.901 26.616", "Si 1.930 3.812 27.990", "Si 3.859 -0.017 29.342", "Si 0.013 3.839 18.453", "Si 0.013 5.763 19.815", "Si 1.938 1.910 21.177", "Si 1.938 3.834 22.540", "Si 3.861 -0.021 23.904", "Si 3.863 1.904 25.265", "Si 5.788 5.751 26.625", "Si 5.789 7.672 27.990", "Si 0.008 3.818 29.362", "Si 0.013 -0.010 18.453", "Si 0.013 1.913 19.816", "Si 1.939 5.759 21.177", "Si 1.938 -0.016 22.539", "Si 3.862 3.831 23.904", "Si 3.858 5.753 25.269", "Si 5.790 1.900 26.627", "Si 5.791 3.826 27.986", "Si 0.011 -0.026 29.359", "Si 3.837 5.741 30.671", "Si 5.785 1.882 32.143", "Si 5.751 3.884 33.432", "Si 0.040 -0.191 34.705", "Sb 7.286 1.875 36.186", "Si 3.883 1.897 30.725", "Si 5.754 5.741 32.010", "Si 5.744 7.587 33.454", "Si 7.708 3.976 34.743", "Si 0.289 5.762 36.285", "Ni 5.592 1.513 38.102", "Ni 5.645 5.420 40.029", "Ni 7.076 2.999 39.931", "Ni 7.130 6.708 38.386", "Si 4.881 7.100 38.474", "Si 7.231 0.743 39.864", "Si 0.268 5.224 39.931", "Si 5.432 3.725 38.496", "Ni 5.699 1.507 41.597", "Ni 5.641 5.417 43.156", "Ni 7.072 2.994 43.220", "Ni 7.118 6.823 41.552", "Si 4.828 7.050 41.593", "Si 7.309 0.713 43.201", "Si 0.216 5.186 43.202", "Si 5.454 3.765 41.585", "Si 5.757 5.413 36.995", "Si 7.690 1.894 30.732", "Si 1.958 5.735 32.095", "Si 1.986 -0.001 33.423", "Si 3.868 3.845 34.862", "Si 3.508 5.739 36.281", "Si 0.026 5.747 30.722", "Si 1.939 1.895 32.049", "Si 1.968 3.782 33.448", "Si 3.845 7.650 34.889", "Si 4.058 1.909 36.255", "Ni 1.881 5.394 37.986", "Ni 1.776 1.568 40.005", "Ni 3.206 6.844 39.939", "Ni 3.330 2.885 38.415", "Si 1.118 3.347 38.553", "Si 3.422 4.604 39.884", "Si 4.101 1.335 39.948", "Si 1.533 7.527 38.512", "Ni 1.849 5.361 41.594", "Ni 1.794 1.569 43.158", "Ni 3.220 6.844 43.222", "Ni 3.271 2.965 41.541", "Si 0.983 3.201 41.594", "Si 3.455 4.561 43.195", "Si 4.065 1.333 43.201", "Si 1.595 7.621 41.586", "Si 1.938 1.575 37.131", "Ni 1.832 5.373 44.827", "Ni 1.792 1.565 46.457", "Ni 3.224 6.841 46.418", "Ni 3.270 2.944 44.817", "Si 1.009 3.179 44.818", "Si 3.464 4.565 46.432", "Si 4.063 1.324 46.432", "Si 1.601 7.661 44.815", "Ni 1.841 5.356 48.035", "Ni 1.795 1.556 49.634", "Ni 3.221 6.836 49.646", "Ni 3.272 2.947 48.054", "Si 0.987 3.187 48.040", "Si 3.459 4.568 49.682", "Si 4.071 1.317 49.675", "Si 1.601 7.624 48.042", "Ni 1.846 5.352 51.273", "Ni 1.801 1.547 52.890", "Ni 3.231 6.826 52.890", "Ni 3.276 2.932 51.273", "Si 1.002 3.167 51.273", "Si 3.466 4.553 52.890", "Si 4.075 1.312 52.890", "Si 1.611 7.626 51.273", "Ni 5.682 1.524 44.822", "Ni 5.641 5.414 46.458", "Ni 7.073 2.992 46.415", "Ni 7.118 6.793 44.820", "Si 4.857 7.028 44.817", "Si 7.314 0.716 46.432", "Si 0.212 5.173 46.433", "Si 5.451 3.812 44.812", "Ni 5.692 1.506 48.035", "Ni 5.645 5.404 49.633", "Ni 7.071 2.986 49.648", "Ni 7.122 6.798 48.055", "Si 4.838 7.038 48.041", "Si 7.309 0.719 49.683", "Si 0.221 5.166 49.675", "Si 5.450 3.773 48.042", "Ni 5.695 1.502 51.273", "Ni 5.651 5.397 52.890", "Ni 7.080 2.977 52.890", "Ni 7.125 6.782 51.273", "Si 4.851 7.017 51.273", "Si 7.315 0.703 52.890", "Si 0.225 5.162 52.890", "Si 5.460 3.776 51.273"]}, "notes_on_the_results": {"warnings": ["On some of the other sites r²SCAN's Fermi level reaches a band edge, which limits their shifts.", "In r²SCAN a site about halfway to the interior of Si differs from the like site there by −0.11 eV, so that reference depends on its depth or its neighbours."]}, "run_times": ["r²SCAN relaxation in our DFT code, 26 runs (178 to 356 atoms): 211 to 938 s each on 16 vCPUs (AMD EPYC, Intel Xeon).", "search of the dopant's sites with the learned potential PET-MAD (178 atoms): 984 s on 16 vCPUs (AMD EPYC).", "r²SCAN single point in our DFT code, 24 runs (178 atoms): 136 to 865 s each on 16 vCPUs (AMD EPYC, Intel Xeon).", "HSE06 single point in our DFT code, 6 runs (178 atoms): 600 to 1,119 s each on 60 vCPUs (Intel Xeon).", "HSE06 single point in our DFT code, 6 runs (178 atoms): 417 to 530 s each on 32 vCPUs (AMD EPYC).", "r²SCAN single point in our DFT code, 4 runs (356 atoms): 265 to 462 s each on 32 vCPUs (AMD EPYC).", "run in our DFT code that needed a larger machine (356 atoms): 747 s on 16 vCPUs (AMD EPYC).", "r²SCAN relaxation in our DFT code (356 atoms): 274 s on 60 vCPUs (AMD EPYC).", "r²SCAN band edges of a bulk crystal in our DFT code, 2 runs (2 atoms): 5 s each on 16 vCPUs (AMD EPYC).", "HSE06 band edges of a bulk crystal in our DFT code (2 atoms): 7 s on 16 vCPUs (AMD EPYC)."]}